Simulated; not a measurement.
{"formula": "CuTeF6", "space_group": "P-1", "property": "magnetic ground state among collinear orders", "method": {"name": "r²SCAN+U (U = 3 eV on Cu)", "program": "dft", "known_error": "It can choose the wrong order, or give one to a crystal that really has none, and on three antiferromagnets of divalent Cu in our tests, r²SCAN with a U made the strongest coupling 1.3 to 1.9 times the measured one. Its competing phases and elements may have used one too. Put on one zero, their energies agreed within 0.13 meV per atom in nine of ten, but about one magnetic run in fifty ended in another state."}, "notes": ["The moments are spins alone, and a site's is that within a sphere whose radius is about 0.4 of its atom's shortest bond.", "A label such as F2 counts that element's sites, in the structure's order.", "The values with spin–orbit coupling rest on a further run, with no atom moved and the spins started along c. All the others leave it out.", "In our tests on five chlorides and bromides, the gap in r²SCAN with a U was up to 1.5 eV too narrow. We have tested no fluoride, whose gap may be several eV too narrow.", "With a U, an order of the d orbitals can distort a crystal far more than it really does."], "caution": "Some of these results are doubtful; see the notes after them.", "values": {"magnetic_order": "antiferromagnetic", "kind_of_order_is_decided_in_this_method": true, "net_moment_μB_per_formula_unit": 0.0, "site_moments_μB": {"Cu": [0.8, -0.8], "F2": [0.04, -0.04]}, "with_spin_orbit": {"sizes_of_spin_moments_μB": {"Cu": 0.8}}, "without_it_on_the_same_k_points": {"sizes_of_spin_moments_μB": {"Cu": 0.8}}, "list_of_orders": [{"order": "the ground state's order (spins opposed in all of the Cu–Cu pairs at 5.15 Å, half at 5.27 Å, none at 5.57 Å, none at 5.69 Å and all at 5.74 Å)", "energy_meV_per_magnetic_atom": -5.6}, {"order": "spins opposed in all of the Cu–Cu pairs at 5.15 Å, half at 5.27 Å, all at 5.57 Å, none at 5.69 Å and none at 5.74 Å", "energy_meV_per_magnetic_atom": -5.5}, {"order": "spins opposed in none of the Cu–Cu pairs at 5.15 Å, all at 5.27 Å, none at 5.57 Å, all at 5.69 Å and none at 5.74 Å", "energy_meV_per_magnetic_atom": -5.3}, {"order": "spins opposed in none of the Cu–Cu pairs at 5.15 Å, none at 5.27 Å, all at 5.57 Å, all at 5.69 Å and all at 5.74 Å", "energy_meV_per_magnetic_atom": -4.4}, {"order": "parallel spins", "energy_meV_per_magnetic_atom": 0}]}, "structure": {"cell": {"a": 5.148, "b": 5.263, "c": 5.566, "alpha": 63.34, "beta": 64.61, "gamma": 60.79}, "sites": [["Cu", "1a", 0, 0, 0], ["Te", "1h", 0.5, 0.5, 0.5], ["F", "2i", 0.1182, 0.3817, 0.75], ["F", "2i", 0.2352, 0.893, 0.2406], ["F", "2i", 0.3883, 0.7536, 0.7485]], "relaxed_in": "r²SCAN+U (U = 3 eV on Cu)", "starting_structure": "a calculated one from the Alexandria database"}, "ground_state": {"method": "r²SCAN+U", "program": "dft", "energy_above_hull_meV_per_atom": 119}, "notes_on_the_results": {"notes": ["By their coarse meshes of k-points, the list's energies can be several meV off.", "The crystal's relaxation began in space group R-3 with 8 atoms in the primitive cell, and didn't keep that symmetry.", "Spins are opposed in all of the Cu–Cu pairs at 5.15 Å and in half at 5.27 Å. The spins form alternating (100) layers, 4.3 Å apart.", "This is the lowest state found from 13 collinear starts. The list's distances and energies, per Cu, are from rougher runs with fewer k-points, on the structure relaxed from parallel spins. With the full k-points, and relaxed only where that promised a gain, this state lies 5.6 meV per Cu below parallel spins. Relaxing this order promised next to no gain, so its structure is the one to which the parallel start relaxed. The list leaves out further states, from −3.7 up.", "The electrons with a U may settle in several states, and this is the lowest that a search found in this cell. The orbitals with a U have less symmetry than the starting structure, and the atoms were free to follow. A run that starts from free atoms' orbitals, with high parallel spins, ends instead in a metal. Before DFT's relaxation, which may have begun from a structure that a learned potential had relaxed, that lies 32 meV per atom above the lowest state that a search of the orbitals finds."]}}